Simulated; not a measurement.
{"series": "Reduction of Ti(IV) with n × fluoride, at a net charge of 0, to Ti(III), with a proton for each electron", "what_changes": "the number of ligands, n", "about": "These values are gathered from the members' own records, and the series may have further members that aren't given here. A pair of members is compared in the methods that have both. The methods disagree on it if two put it in opposite orders, each by more than any stated margin, and it's otherwise too close to tell if one is within that margin. Signs are counted likewise. A percentage is null where the mean size is within the margin. Agreement between methods doesn't show that they're right.", "quantities": [{"quantity": "standard potential against the hydrogen electrode, in V, with 12 outer waters", "methods_and_checks": ["Single points in def2-TZVPD and SMD water, with any CCSD(T) in a local approximation (DLPNO) and near its basis limit, on B3LYP-D4's structures and vibrations of the lowest forms that a learned potential proposed, at 25 °C. Any CCSD(T) has ωB97M-V's outer waters. All methods share their arrangements, which scatter by about 6 kJ/mol a solute, so small differences between members may be chance. Against 76 potentials that were measured, or follow from measured constants, ωB97M-V's values with 12 outer waters were 0.20 V off on average (34% of their mean size), with a mean error of +0.12. The other methods' average misses were: PBE0-D3(BJ) 0.19, r²SCAN-D4 0.31, CCSD(T) 0.08 (on 12). Between like-charged cases that differ only in the ion or the ligand, the 104 changes were off by 35% of their measured mean size, and 96% of the 83 of 0.2 V or more had the right sign. Within one oxidation state, the 46 changes were off by 14% of their measured mean size, and 100% of the 35 of 0.2 V or more had the right sign. The check of ωB97M-V, whose marks were 0.3 V, 50% and 85%, was passed."], "members": [{"member": "n = 1", "note": "[TiF(OH)₃(H₂O)₂] + H⁺ + e⁻ ⇌ [TiF(OH)₂(H₂O)₃].", "ωB97M-V": 0.05, "PBE0-D3(BJ)": -0.1, "r²SCAN-D4": -0.68}, {"member": "n = 2", "note": "[TiF₂(OH)₂(H₂O)₂] + H⁺ + e⁻ ⇌ [TiF₂(OH)(H₂O)₃].", "ωB97M-V": 0.04, "PBE0-D3(BJ)": -0.1, "r²SCAN-D4": -0.65}, {"member": "n = 3", "note": "[TiF₃(OH)(H₂O)₂] + H⁺ + e⁻ ⇌ [TiF₃(H₂O)₃].", "ωB97M-V": 0.27, "PBE0-D3(BJ)": 0.11, "r²SCAN-D4": -0.48}], "agreement": {"margin": 0.05, "all methods": {"on_each_member's_sign": {"agree": 0, "disagree": 1, "too_close_to_tell": 2}, "on_each_pair's_order": {"agree": 2, "disagree": 0, "too_close_to_tell": 1}}, "PBE0-D3(BJ) against ωB97M-V": {"on_each_member's_sign": {"agree": 1, "disagree": 0, "too_close_to_tell": 2}, "on_each_pair's_order": {"agree": 2, "disagree": 0, "too_close_to_tell": 1}, "mean_difference": -0.15, "mean_absolute_difference_as_percent_of_the_mean_size": 125.0, "mean_absolute_difference_in_changes_between_members_as_percent_of_their_mean_size": 8.7}, "r²SCAN-D4 against ωB97M-V": {"on_each_member's_sign": {"agree": 0, "disagree": 1, "too_close_to_tell": 2}, "on_each_pair's_order": {"agree": 2, "disagree": 0, "too_close_to_tell": 1}, "mean_difference": -0.723, "mean_absolute_difference_as_percent_of_the_mean_size": 602.8, "mean_absolute_difference_in_changes_between_members_as_percent_of_their_mean_size": 26.1}}}, {"quantity": "standard potential against the hydrogen electrode, in V, with no outer waters", "methods_and_checks": ["Single points in def2-TZVPD and SMD water, with any CCSD(T) in a local approximation (DLPNO) and near its basis limit, on B3LYP-D4's structures and vibrations of the lowest forms that a learned potential proposed, at 25 °C. Each species' form was chosen by ωB97M-V, allowing for outer waters, and so needn't be its lowest without them, or in another method. Against 76 potentials that were measured, or follow from measured constants, ωB97M-V's values with no outer waters were 0.47 V off on average (83% of their mean size), with a mean error of +0.43. The other methods' average misses were: PBE0-D3(BJ) 0.36, r²SCAN-D4 0.27, LC-ωPBE-D3(BJ) 0.44, CCSD(T) 0.29 (on 12). Between like-charged cases that differ only in the ion or the ligand, the 104 changes were off by 29% of their measured mean size, and 99% of the 83 of 0.2 V or more had the right sign. Within one oxidation state, the 46 changes were off by 18% of their measured mean size, and 100% of the 35 of 0.2 V or more had the right sign. The check of ωB97M-V, whose marks were 0.3 V, 50% and 85%, was missed."], "members": [{"member": "n = 1", "note": "[TiF(OH)₃(H₂O)₂] + H⁺ + e⁻ ⇌ [TiF(OH)₂(H₂O)₃].", "ωB97M-V": -0.28, "PBE0-D3(BJ)": -0.45, "r²SCAN-D4": -0.96, "LC-ωPBE-D3(BJ)": -0.2}, {"member": "n = 2", "note": "[TiF₂(OH)₂(H₂O)₂] + H⁺ + e⁻ ⇌ [TiF₂(OH)(H₂O)₃].", "ωB97M-V": -0.19, "PBE0-D3(BJ)": -0.36, "r²SCAN-D4": -0.89, "LC-ωPBE-D3(BJ)": -0.11}, {"member": "n = 3", "note": "[TiF₃(OH)(H₂O)₂] + H⁺ + e⁻ ⇌ [TiF₃(H₂O)₃].", "ωB97M-V": -0.07, "PBE0-D3(BJ)": -0.24, "r²SCAN-D4": -0.8, "LC-ωPBE-D3(BJ)": 0.01}], "agreement": {"margin": 0.05, "all methods": {"on_each_member's_sign": {"agree": 2, "disagree": 0, "too_close_to_tell": 1}, "on_each_pair's_order": {"agree": 3, "disagree": 0}}, "PBE0-D3(BJ) against ωB97M-V": {"on_each_member's_sign": {"agree": 3, "disagree": 0}, "on_each_pair's_order": {"agree": 3, "disagree": 0}, "mean_difference": -0.17, "mean_absolute_difference_as_percent_of_the_mean_size": 94.4, "mean_absolute_difference_in_changes_between_members_as_percent_of_their_mean_size": 0.0}, "r²SCAN-D4 against ωB97M-V": {"on_each_member's_sign": {"agree": 3, "disagree": 0}, "on_each_pair's_order": {"agree": 3, "disagree": 0}, "mean_difference": -0.703, "mean_absolute_difference_as_percent_of_the_mean_size": 390.7, "mean_absolute_difference_in_changes_between_members_as_percent_of_their_mean_size": 23.8}, "LC-ωPBE-D3(BJ) against ωB97M-V": {"on_each_member's_sign": {"agree": 2, "disagree": 0, "too_close_to_tell": 1}, "on_each_pair's_order": {"agree": 3, "disagree": 0}, "mean_difference": 0.08, "mean_absolute_difference_as_percent_of_the_mean_size": 44.4, "mean_absolute_difference_in_changes_between_members_as_percent_of_their_mean_size": 0.0}}}]}